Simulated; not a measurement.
{"formula": "CaMn4Al8", "space_group": "I4/mmm", "property": "surface energy and work function", "of": {"face": "(1 1 0)", "terminations": ["2 Al, with 2 Al at 0.73 Å and 2 Mn at 1.69 Å beneath it as cut", "CaMn2, with 2 Al at 1.44 Å, 2 Al at 2.16 Å and 2 Mn at 3.19 Å beneath it as cut"]}, "method": {"name": "r²SCAN on a slab", "program": "dft", "known_error": "In our r²SCAN tests on four faces of Fe and Ni, work functions were 0.25 to 1.0 eV too low, and Fe's mean surface energy matched measurement; other magnets' are untested."}, "notes": ["The slab was started in the crystal's magnetic order, and no other was tried at the face.", "The surface stress is rough: in our test on one face of a metal, it went from 0.8 to 1.9 N/m with the mesh and the thickness.", "The moments are sizes, for each element's outermost atoms, however deep those lie. Each is within a sphere whose radius is about 0.4 of its atom's shortest bond, so a change in that bond at the face changes the value by that alone.", "The cut breaks 24.3 Mn–Al (2.57 to 2.72 Å), 18.3 Ca–Al (3.06 to 3.33 Å), 6.1 Al–Al (2.87 to 2.89 Å) and 6.1 Ca–Mn (3.38 to 3.40 Å) bonds per nm², for the two new faces together.", "The slab's two sides differ, so its energy and stress are their means, and any pair of numbers is in the order of the terminations.", "The slab is bare and stoichiometric. A learned potential (PET-OMat) chose its cut and starting positions, from which r²SCAN relaxed it, with its middle held. A reconstruction may have been missed, and no other thickness was tried.", "The remaining notes are on the crystal's structure and ground state.", "r²SCAN can give a metal moments that are too large, or that the real one lacks, and can choose the wrong order."], "caution": "The crystal's structure or ground state is in some doubt; see the notes after the results.", "values": {"mean_surface_energy_J_per_m2": 1.49, "work_function_eV": [4.19, 3.3], "mean_tensile_surface_stress_averaged_over_directions_N_per_m": 0.6, "outer_atoms_move_out_from_slab_middle_A": [{"Al": -0.11}, {"Ca": 0.08, "Mn": 0.02}], "moment_within_spheres_of_topmost_atoms_μB": [{"Mn": 3.01}, {"Mn": 3.81}], "their_moment_within_spheres_in_the_crystal_μB": [{"Mn": 3.02}, {"Mn": 3.02}]}, "structure": {"cell": {"a": 8.93, "c": 5.205}, "sites": [["Ca", "2a", 0, 0, 0], ["Mn", "8f", 0.25, 0.25, 0.25], ["Al", "8i", 0.3432, 0, 0], ["Al", "8j", 0.2719, 0.5, 0]], "relaxed_in": "r²SCAN", "starting_structure": "a calculated one from the Materials Project", "slab": {"atoms": 52, "thickness_A": 12.6, "surface_cell": {"a": 6.82, "b": 10.06, "gamma": 73.3}}}, "ground_state": {"method": "r²SCAN", "program": "dft", "energy_above_hull_meV_per_atom": 16, "magnetic_order": "antiferromagnetic"}, "notes_on_the_results": {"notes": ["Another cut of this face gives 1.49 J/m², as the mean of its two sides.", "The remaining notes are on the crystal's structure and ground state.", "A non-collinear magnetic order, of which none was calculated, is likely to be lower.", "In its magnetic order, a distortion strains the crystal by up to 0.3% and shifts atoms by up to 0.05 Å, which is averaged out in the structure that is given."]}, "run_times": {"this_property": ["The learned potential PET-OMat, first guess at the structure, which DFT may not use (26 atoms): 14 s on 4 vCPUs (AMD EPYC).", "The learned potential PET-OMat, screening and relaxations of candidate slabs, 4 runs: from 33 s (at most 96 atoms, 1 face) to 3.6 min (at most 193 atoms, 5 faces) on 16 vCPUs (AMD EPYC), summing to 7.0 min.", "r²SCAN relaxation in a fixed cell, 6 runs (spin-polarised, cell with vacuum): from 2.1 min (52 atoms, 24 k-points, 5 steps) to 5.8 min (52 atoms, 36 k-points, 6 steps) on 16 vCPUs (AMD EPYC), summing to 20 min.", "r²SCAN single point, 9 runs (spin-polarised): from 2.3 min (26 atoms, 8×8×8 k-mesh) to 5.8 min (52 atoms, 64 k-points, cell with vacuum) on 16 vCPUs (AMD EPYC), summing to 32 min.", "Together these used 16 vCPU-hours.", "These runs were for 6 cuts of its faces together."]}}